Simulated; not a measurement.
{"formula": "C2H10N2O6P2Zn2", "space_group": "P2_1/c", "property": "point defect", "of": {"defect": "P vacancy"}, "method": {"name": "r²SCAN+rVV10 supercell at one k-point, searched from several starting structures in PBEsol, corrected for its size, and set against HSE06's band edges", "program": "VASP 6.6.1, with our DFT code for the band edges and the permittivity, and pydefect 0.10.1 for the correction"}, "notes": ["Charges from +3 to −3 were calculated, in a supercell of 96 atoms whose images lie 8.5 Å apart. There, at one mean-value k-point, away from Γ, VASP relaxed 21 defect structures with PBEsol, and then, with r²SCAN+rVV10, the best at each charge that the defect held. A relaxation stops, often at its first step in the second functional, once it is predicted to gain under 4 meV more in the first or 8 meV in the second, and that gain is counted. One that runs out of steps may have up to 50 meV left. The size correction (after Kumagai and Oba) uses a static permittivity of 4.1 to 5.3 by axis.", "The remaining notes are on the crystal's structure and ground state.", "The gap in r²SCAN+rVV10 is typically 20 to 30% too narrow, by our tests."], "caution": "Some of these results are doubtful; see the notes after them.", "values": {"host_band_gap_eV": 7.09, "stable_charges": [2, 1, 0, -1, -2, -3], "transition_levels": [{"charges": "+2/+1", "above_valence_band_eV": 0.71, "below_conduction_band_eV": 6.39}, {"charges": "+1/0", "above_valence_band_eV": 1.04, "below_conduction_band_eV": 6.05}, {"charges": "0/-1", "above_valence_band_eV": 2.82, "below_conduction_band_eV": 4.28}, {"charges": "-1/-2", "above_valence_band_eV": 3.79, "below_conduction_band_eV": 3.31}, {"charges": "-2/-3", "above_valence_band_eV": 4.9, "below_conduction_band_eV": 2.19}], "formation_energy_with_fermi_level_at_valence_band_top_eV": {"+3": 7.15, "+2": 6.26, "+1": 6.97, "0": 8.01, "-1": 10.82, "-2": 14.61, "-3": 19.51}, "formation_energy_with_fermi_level_in_mid_gap_eV": 7.28, "growth_for_these_energies": {"chemical_potentials_from_elements_at_0_K_eV": {"P": -0.24}, "in_equilibrium_with": ["the phases into which the crystal would decompose, in its place", "elemental C", "solid CH₄ from the Materials Project", "solid ZnP₂ from the Materials Project", "solid Zn₄P₆ON₁₂ from the Materials Project", "solid NH₄ZnPO₄", "solid NH₄Zn₄(NH₃)(PO₄)₃ from the Materials Project"]}, "unpaired_electrons": {"+2": 1, "+1": 0, "0": 1, "-1": 0, "-2": 1, "-3": 0}, "capture_of_a_carrier": {"charge_before": -2, "captures": "hole", "zero_phonon_line_eV": 3.78, "relaxation_energy_eV": 1.27, "mean_phonon_energy_meV": 56, "huang_rhys_factor": null, "classical_barrier_to_nonradiative_capture_eV": 1.25, "emission_peak_if_radiative_eV": 2.52, "emission_width_at_300_K_eV": 0.7}}, "structure": {"cell": {"a": 5.862, "b": 10.889, "c": 8.49, "beta": 118.88}, "sites": [["N", "4e", 0.1849, 0.1095, 0.4292], ["H", "4e", 0.0888, 0.1873, 0.4328], ["H", "4e", 0.1505, -0.0002, 0.7054], ["H", "4e", 0.141, 0.5818, 0.9278], ["H", "4e", 0.3524, 0.1076, 0.5506], ["H", "4e", 0.3836, 0.6423, 0.463], ["Zn", "4e", 0.276, 0.1203, 0.2317], ["C", "4e", 0.0305, 0.0005, 0.4224], ["P", "4e", 0.3071, 0.6541, 0.5958], ["O", "4e", 0.0101, 0.6658, 0.4998], ["O", "4e", 0.4042, 0.5404, 0.7151], ["O", "4e", 0.433, 0.7304, 0.2047]], "relaxed_in": "r²SCAN+rVV10", "starting_structure": "a measured one from the Crystallography Open Database"}, "ground_state": {"method": "r²SCAN+rVV10", "program": "our DFT code", "energy_above_hull_meV_per_atom": 76, "magnetic_order": "none"}, "notes_on_the_results": {"notes": ["Aligned by the mean electrostatic potential, HSE06's valence-band top lies 0.79 eV below r²SCAN+rVV10's, and its conduction-band bottom 0.53 eV above r²SCAN+rVV10's, whose gap is 5.77 eV with the supercell's settings. Unless it is said below, a deep level stays put while those edges move, so its depth changes by that edge's shift.", "At a charge of +1, one O atom nearby moves 2.1 Å, into the empty site, and then has 1 O at 1.31 Å, and 4 atoms have between them formed 1 H–O bond of 0.97 Å and 1 O–O bond of 1.31 Å. At a charge of 0, with one unpaired electron and 98% of the atoms' spin on two O, one H atom nearby moves 1.9 Å, into the empty site, and then has 1 O at 0.98 Å, and 4 atoms have between them formed 1 H–O bond of 0.98 Å and 1 O–O bond of 1.34 Å. At a charge of +2, with one unpaired electron and 97% of the atoms' spin on three O, one O atom nearby moves 2.1 Å, into the empty site, and then has 2 O at 1.33 to 1.40 Å, while one other O atom moves 1.3 Å, and 5 atoms have between them formed 1 H–O bond of 1.02 Å and 2 O–O bonds of 1.33 to 1.40 Å. At a charge of −1, one H atom nearby moves 2.1 Å, into the empty site, and then has 1 O at 1.01 Å, and 4 atoms have between them formed 1 H–O bond of 1.01 Å and 1 O–O bond of 1.51 Å. At a charge of −2, with one unpaired electron and 88% of the atoms' spin on one P and three O, one H atom nearby moves 2.0 Å, into the empty site, and then has 1 O at 0.99 Å, while one other H atom moves 1.0 Å towards the site, and 6 atoms have between them formed 3 H–O bonds of 0.98 Å.", "By these energies the crystal can't form from H₂, N₂ and O₂ at 1000 K and 1 bar (−0.71 eV for H, −1.03 eV for N and −1.10 eV for O), so, of the growths that its competing phases allow, the one that needs the least of those gases is taken, whether or not it is the best. These energies put the crystal 76 meV per atom above its competing phases of other formulas, so it is taken as level with them, which narrows the chemical potentials' range or fixes them.", "At a charge of −2 the defect can capture a hole from the valence-band top, which frees 3.78 eV. The atoms then move, by 13.1 amu^½ Å in mass-weighted distance, and give 1.27 eV to phonons, so the emission peaks at 2.52 eV. Of that relaxation, 0.40 eV is the correction for the cell's size, mostly for the ions' polarisation beyond it. The motion and its forces are only those within the cell. By the forces that set off that motion, the phonons' mean energy is 56 meV, and so the Huang–Rhys factor is 23. That makes the band 0.63 eV wide at half its height in the cold, and 0.70 eV at 300 K. The two states' parabolas cross 1.3 eV up, which is the classical barrier to capture without light. Any error in HSE06's gap passes into these energies. Stiff modes rule the phonons' mean energy, and far softer ones the atoms' motion, so that Huang–Rhys factor can't be trusted. The hole is taken from its band's edge, though by this method it first traps itself in this crystal, by 0.74 eV, which would lower the zero-phonon line by as much. In our tests in GaN, this method's emission peaks were 0.15 to 0.9 eV too low.", "With the Fermi level less than 0.59 eV below the conduction-band bottom its energy is below zero, so it would form until it had pushed the Fermi level back. No growth is in equilibrium with so unstable a crystal. Its own atoms' chemical potentials are on average 0.08 eV higher than those that are used, and one element's may be many times that, which would shift the formation energies, but not the levels.", "At a charge of +3, where it isn't stable, the last carriers may be the band's own, which only so small a cell holds near the defect. The size correction reaches 4.0 eV, so the energy at a charge of +3, −2 and −3 is less sure. The level (+2/+1) lies inside r²SCAN's own valence band, and would leave the gap if it moved with that edge to HSE06's. By this method, the last hole at a charge of +2 is bound hardly more deeply, if at all, than one that traps itself in the perfect crystal, which gains 0.74 eV with its self-interaction avoided. So it may belong or pass to the host, and that charge may not be stable. Its structure at a charge of −3 isn't described here, and may differ by bonds that are broken or made. Only the nearest neighbours are listed, so longer bonds may be left out. HSE06 often makes so wide a gap too narrow, by a few tenths of an eV or, in the widest, by over 2 eV, so levels may lie further from one edge or both than is given, and one just inside the true gap may be missed. The edges' error also passes into the formation energies of charged states, and of those with a shallow or localised carrier."], "on_the_method": {"known_error": "This sort of defect wasn't checked systematically, but donors' levels deeper than 0.1 eV were 0.4 eV from measured ones on average, and anion vacancies' 0.6 eV; formation energies were 0.5 eV off for Schottky and Frenkel pairs, nearly all in halides, and a like calculation of neutral oxygen vacancies was 0.8 eV off."}}, "run_times": {"this_property": ["Our DFT code, r²SCAN single point, 2 runs (48 atoms): 8 s (24 k-points) and 17 s (80 k-points) on 16 vCPUs (AMD EPYC).", "Our DFT code, r²SCAN single point with band energies, 2 runs (48 atoms, 24 k-points): 10 s (bands at 17 k-points) and 23 s (bands at 79 k-points) on 16 vCPUs (AMD EPYC).", "Our DFT code, HSE06 single point with band energies (48 atoms, 12 k-points, bands at 2 k-points): 3.9 min on 16 vCPUs (Intel Xeon).", "Our DFT code, r²SCAN single point with band energies (48 atoms, 40 k-points, bands at 4 k-points): 18 s on 16 vCPUs (Intel Xeon).", "Our DFT code, r²SCAN DFPT Γ-point phonons, permittivity and Born charges with their ground state (48 atoms, 24 k-points, further k-points of its own for the field's response): 2.9 min on 16 vCPUs (Intel Xeon).", "pydefect, finite-size charge corrections, 35 runs: 2 to 4 s each on 4 vCPUs, summing to 87 s.", "Its runs, timed or not, include those on the perfect crystal, and any on an element, but not those behind its hull of competing phases."]}}